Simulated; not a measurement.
{"material": "amorphous Ti₀.₉Zr₀.₁O₂ on GaN", "family": "amorphous insulators on GaN and silicon carbide", "design": {"channel": "GaN", "host": "Ti", "guest": "Zr", "share": 0.1, "nitrogen": 0}, "what": "one periodic stack of amorphous Ti₀.₉Zr₀.₁O₂ and GaN(0001), with two interfaces", "formula": "Ga120Ti33Zr4H18N120O83", "method": "Quenched from the melt with the learned potential PET-MAD, and partly relaxed in r²SCAN with the channel's inner planes held. The barriers use this stack's line-up, HSE06 edges for the channel, and dielectric-dependent PBE0 edges for the vibrating glass. The channel is two mirrored halves, whose backs are capped with hydrogen and face each other across a gap.", "check_against_measurements": {"summary": "Barriers for holes were compared with 18 photoemission values from three groups, mostly of simple oxides on GaN. A change of insulator within one group's values was 0.63 eV off, against 1.03 eV for predicting no change, but among the metal oxides alone it was hardly better than predicting no change. Barriers for electrons failed the same check (1.6 eV off, no better than no change), and oxynitrides, the interface's own dipole and the other properties are unchecked.", "properties": {"barrier for holes": {"bar": "missed, with an error in a change of 0.63 eV, where 0.5 was allowed and predicting no change gives 1.03", "least_change_taken_as_resolved": "0.65 eV"}}, "failed": {"barrier for electrons": "an error in a change of 1.63 eV, against a bar of 0.50 and 1.60 for predicting no change"}}, "known_limit": "Against 12 measured cases on GaN and SiC, ten of this method's conduction edges were within about 0.8 eV, as often high as low. MgO's was about 3 eV too low, and that of an oxide of Al and Ti 1.5 eV too high. So a change in the barrier for electrons between insulators was no better than predicting none.", "caveats": ["By our own rule, a cell is partly crystallised if its cations' strongest Bragg peak is over half a perfect crystal's. Glassy ones have 0.15 to 0.4 of it, and some lie between.", "The hybrid's gaps of these glasses can miss those of real films by about 2 eV either way. Silica's is 9.9 eV against a measured 8.9 (Afanas'ev and Stesmans, 2000), and MgO's barriers on GaN are 2.3 eV for holes and 0.1 for electrons, against a measured 1.2 and 2.8 (Supardan and colleagues, 2019)."], "against_photoemission": "This very pair wasn't compared. In the check's TiO₂ on GaN, the insulator's conduction edge over the channel's valence edge is 0.53 eV above one group's measured value, and the barrier for holes is 0.34 eV above one group's measured value. This design may miss by another amount.", "quench_ps": 13.8, "partly_crystallised": false, "strongest_bragg_peak_of_the_cations": 0.235, "barriers_ev": {"electrons": 0.766, "holes": 0.916}, "r2scan_gap_at_one_k_point_ev": 2.146, "largest_force_left_ev_angstrom": 0.092, "structure_from_learned_potential": {"lattice_angstrom": [[9.567, 5.524, 0.0], [-9.567, 5.524, 0.0], [0.0, 0.0, 45.767]], "sites_fractional": [["Ga", 0.0007, 0.505, 0.6116], ["Ga", 0.1684, 0.8387, 0.614], ["Ga", 0.9992, 0.0106, 0.6125], ["Ga", 0.168, 0.3407, 0.6125], ["Ga", 0.3348, 0.6714, 0.6114], ["Ga", 0.336, 0.1682, 0.6121], ["Ga", 0.5015, 0.5001, 0.6126], ["Ga", 0.6646, 0.8316, 0.6125], ["Ga", 0.4993, 0.0012, 0.6111], ["Ga", 0.6677, 0.3357, 0.6116], ["Ga", 0.8333, 0.6718, 0.6127], ["Ga", 0.8355, 0.1723, 0.6153], ["N", 0.167, 0.6721, 0.5986], ["N", 0.332, 0.0005, 0.5981], ["N", 0.1716, 0.1743, 0.5991], ["N", 0.3366, 0.5041, 0.599], ["N", 0.5007, 0.835, 0.5979], ["N", 0.5015, 0.3347, 0.598], ["N", 0.6664, 0.6668, 0.5983], ["N", 0.8273, 0.0023, 0.5991], ["N", 0.6681, 0.1687, 0.5993], ["N", 0.8337, 0.5046, 0.5988], ["N", 0.0016, 0.8418, 0.6001], ["N", 0.9997, 0.3366, 0.5986], ["Ga", 0.1668, 0.6678, 0.5561], ["Ga", 0.3328, 0.9997, 0.556], ["Ga", 0.1677, 0.1678, 0.5564], ["Ga", 0.334, 0.5003, 0.5563], ["Ga", 0.5004, 0.8334, 0.5558], ["Ga", 0.5001, 0.3334, 0.5559], ["Ga", 0.6666, 0.6666, 0.5561], ["Ga", 0.832, 0.0005, 0.5566], ["Ga", 0.6675, 0.1668, 0.5565], ["Ga", 0.8333, 0.5007, 0.5561], ["Ga", 0.0006, 0.8348, 0.5568], ["Ga", 0.9995, 0.3331, 0.5563], ["N", 0.0, 0.5, 0.5423], ["N", 0.1667, 0.8333, 0.5423], ["N", 0.0, 0.0, 0.5423], ["N", 0.1667, 0.3333, 0.5423], ["N", 0.3333, 0.6667, 0.5423], ["N", 0.3333, 0.1667, 0.5423], ["N", 0.5, 0.5, 0.5423], ["N", 0.6667, 0.8333, 0.5423], ["N", 0.5, 0.0, 0.5423], ["N", 0.6667, 0.3333, 0.5423], ["N", 0.8333, 0.6667, 0.5423], ["N", 0.8333, 0.1667, 0.5423], ["Ga", 0.0, 0.5, 0.4996], ["Ga", 0.1667, 0.8333, 0.4996], ["Ga", 0.0, 0.0, 0.4996], ["Ga", 0.1667, 0.3333, 0.4996], ["Ga", 0.3333, 0.6667, 0.4996], ["Ga", 0.3333, 0.1667, 0.4996], ["Ga", 0.5, 0.5, 0.4996], ["Ga", 0.6667, 0.8333, 0.4996], ["Ga", 0.5, 0.0, 0.4996], ["Ga", 0.6667, 0.3333, 0.4996], ["Ga", 0.8333, 0.6667, 0.4996], ["Ga", 0.8333, 0.1667, 0.4996], ["N", 0.1667, 0.6667, 0.4856], ["N", 0.3333, 1.0, 0.4856], ["N", 0.1667, 0.1667, 0.4856], ["N", 0.3333, 0.5, 0.4856], ["N", 0.5, 0.8333, 0.4856], ["N", 0.5, 0.3333, 0.4856], ["N", 0.6667, 0.6667, 0.4856], ["N", 0.8333, 1.0, 0.4856], ["N", 0.6667, 0.1667, 0.4856], ["N", 0.8333, 0.5, 0.4856], ["N", 0.0, 0.8333, 0.4856], ["N", 1.0, 0.3333, 0.4856], ["Ga", 0.1667, 0.6667, 0.4428], ["Ga", 0.3333, 1.0, 0.4428], ["Ga", 0.1667, 0.1667, 0.4428], ["Ga", 0.3333, 0.5, 0.4428], ["Ga", 0.5, 0.8333, 0.4428], ["Ga", 0.5, 0.3333, 0.4428], ["Ga", 0.6667, 0.6667, 0.4428], ["Ga", 0.8333, 1.0, 0.4428], ["Ga", 0.6667, 0.1667, 0.4428], ["Ga", 0.8333, 0.5, 0.4428], ["Ga", 0.0, 0.8333, 0.4428], ["Ga", 1.0, 0.3333, 0.4428], ["N", 0.0, 0.5, 0.4288], ["N", 0.1667, 0.8333, 0.4288], ["N", 0.0, 0.0, 0.4288], ["N", 0.1667, 0.3333, 0.4288], ["N", 0.3333, 0.6667, 0.4288], ["N", 0.3333, 0.1667, 0.4288], ["N", 0.5, 0.5, 0.4288], ["N", 0.6667, 0.8333, 0.4288], ["N", 0.5, 0.0, 0.4288], ["N", 0.6667, 0.3333, 0.4288], ["N", 0.8333, 0.6667, 0.4288], ["N", 0.8333, 0.1667, 0.4288], ["Ga", 0.0, 0.5, 0.3861], ["Ga", 0.1667, 0.8333, 0.3861], ["Ga", 0.0, 0.0, 0.3861], ["Ga", 0.1667, 0.3333, 0.3861], ["Ga", 0.3333, 0.6667, 0.3861], ["Ga", 0.3333, 0.1667, 0.3861], ["Ga", 0.5, 0.5, 0.3861], ["Ga", 0.6667, 0.8333, 0.3861], ["Ga", 0.5, 0.0, 0.3861], ["Ga", 0.6667, 0.3333, 0.3861], ["Ga", 0.8333, 0.6667, 0.3861], ["Ga", 0.8333, 0.1667, 0.3861], ["N", 0.1667, 0.6667, 0.3721], ["N", 0.3333, 1.0, 0.3721], ["N", 0.1667, 0.1667, 0.3721], ["N", 0.3333, 0.5, 0.3721], ["N", 0.5, 0.8333, 0.3721], ["N", 0.5, 0.3333, 0.3721], ["N", 0.6667, 0.6667, 0.3721], ["N", 0.8333, 1.0, 0.3721], ["N", 0.6667, 0.1667, 0.3721], ["N", 0.8333, 0.5, 0.3721], ["N", 0.0, 0.8333, 0.3721], ["N", 1.0, 0.3333, 0.3721], ["H", 0.3333, 1.0, 0.3498], ["H", 0.1667, 0.1667, 0.3498], ["H", 0.3333, 0.5, 0.3498], ["H", 0.5, 0.8333, 0.3498], ["H", 0.6667, 0.6667, 0.3498], ["H", 0.6667, 0.1667, 0.3498], ["H", 0.8333, 0.5, 0.3498], ["H", 0.0, 0.8333, 0.3498], ["H", 1.0, 0.3333, 0.3498], ["Ga", 0.9962, 0.5009, 0.0026], ["Ga", 0.1644, 0.8371, 0.0027], ["Ga", 0.9973, 0.9964, 0.0016], ["Ga", 0.1587, 0.3278, 0.9994], ["Ga", 0.3294, 0.6663, 0.9986], ["Ga", 0.3269, 0.1668, 0.9994], ["Ga", 0.4969, 0.5068, 0.9972], ["Ga", 0.6695, 0.8364, 0.0], ["Ga", 0.496, 0.0038, 0.9994], ["Ga", 0.6652, 0.3346, 0.0001], ["Ga", 0.8303, 0.6647, 0.9993], ["Ga", 0.8276, 0.1653, 0.9997], ["N", 0.1665, 0.6688, 0.0148], ["N", 0.3318, 0.004, 0.0147], ["N", 0.1631, 0.1648, 0.0148], ["N", 0.3262, 0.4977, 0.0127], ["N", 0.4986, 0.8352, 0.0121], ["N", 0.4955, 0.3367, 0.0114], ["N", 0.6646, 0.6669, 0.0137], ["N", 0.833, 0.002, 0.0144], ["N", 0.6618, 0.1671, 0.0144], ["N", 0.829, 0.5, 0.0153], ["N", 0.9947, 0.8289, 0.0151], ["N", 0.9947, 0.3319, 0.0137], ["Ga", 0.1674, 0.667, 0.0571], ["Ga", 0.3339, 0.0012, 0.057], ["Ga", 0.1666, 0.1665, 0.0569], ["Ga", 0.3325, 0.4996, 0.0558], ["Ga", 0.4998, 0.8337, 0.0558], ["Ga", 0.4994, 0.3343, 0.0555], ["Ga", 0.6665, 0.6663, 0.0562], ["Ga", 0.8333, 0.0003, 0.0568], ["Ga", 0.6662, 0.1669, 0.0566], ["Ga", 0.8326, 0.5003, 0.0571], ["Ga", 0.9988, 0.8321, 0.0572], ["Ga", 0.9994, 0.3326, 0.0565], ["N", 0.0, 0.5, 0.0707], ["N", 0.1667, 0.8333, 0.0707], ["N", 0.0, 0.0, 0.0707], ["N", 0.1667, 0.3333, 0.0707], ["N", 0.3333, 0.6667, 0.0707], ["N", 0.3333, 0.1667, 0.0707], ["N", 0.5, 0.5, 0.0707], ["N", 0.6667, 0.8333, 0.0707], ["N", 0.5, 0.0, 0.0707], ["N", 0.6667, 0.3333, 0.0707], ["N", 0.8333, 0.6667, 0.0707], ["N", 0.8333, 0.1667, 0.0707], ["Ga", 0.0, 0.5, 0.1135], ["Ga", 0.1667, 0.8333, 0.1135], ["Ga", 0.0, 0.0, 0.1135], ["Ga", 0.1667, 0.3333, 0.1135], ["Ga", 0.3333, 0.6667, 0.1135], ["Ga", 0.3333, 0.1667, 0.1135], ["Ga", 0.5, 0.5, 0.1135], ["Ga", 0.6667, 0.8333, 0.1135], ["Ga", 0.5, 0.0, 0.1135], ["Ga", 0.6667, 0.3333, 0.1135], ["Ga", 0.8333, 0.6667, 0.1135], ["Ga", 0.8333, 0.1667, 0.1135], ["N", 0.1667, 0.6667, 0.1275], ["N", 0.3333, 1.0, 0.1275], ["N", 0.1667, 0.1667, 0.1275], ["N", 0.3333, 0.5, 0.1275], ["N", 0.5, 0.8333, 0.1275], ["N", 0.5, 0.3333, 0.1275], ["N", 0.6667, 0.6667, 0.1275], ["N", 0.8333, 1.0, 0.1275], ["N", 0.6667, 0.1667, 0.1275], ["N", 0.8333, 0.5, 0.1275], ["N", 0.0, 0.8333, 0.1275], ["N", 1.0, 0.3333, 0.1275], ["Ga", 0.1667, 0.6667, 0.1702], ["Ga", 0.3333, 1.0, 0.1702], ["Ga", 0.1667, 0.1667, 0.1702], ["Ga", 0.3333, 0.5, 0.1702], ["Ga", 0.5, 0.8333, 0.1702], ["Ga", 0.5, 0.3333, 0.1702], ["Ga", 0.6667, 0.6667, 0.1702], ["Ga", 0.8333, 1.0, 0.1702], ["Ga", 0.6667, 0.1667, 0.1702], ["Ga", 0.8333, 0.5, 0.1702], ["Ga", 0.0, 0.8333, 0.1702], ["Ga", 1.0, 0.3333, 0.1702], ["N", 0.0, 0.5, 0.1842], ["N", 0.1667, 0.8333, 0.1842], ["N", 0.0, 0.0, 0.1842], ["N", 0.1667, 0.3333, 0.1842], ["N", 0.3333, 0.6667, 0.1842], ["N", 0.3333, 0.1667, 0.1842], ["N", 0.5, 0.5, 0.1842], ["N", 0.6667, 0.8333, 0.1842], ["N", 0.5, 0.0, 0.1842], ["N", 0.6667, 0.3333, 0.1842], ["N", 0.8333, 0.6667, 0.1842], ["N", 0.8333, 0.1667, 0.1842], ["Ga", 0.0, 0.5, 0.227], ["Ga", 0.1667, 0.8333, 0.227], ["Ga", 0.0, 0.0, 0.227], ["Ga", 0.1667, 0.3333, 0.227], ["Ga", 0.3333, 0.6667, 0.227], ["Ga", 0.3333, 0.1667, 0.227], ["Ga", 0.5, 0.5, 0.227], ["Ga", 0.6667, 0.8333, 0.227], ["Ga", 0.5, 0.0, 0.227], ["Ga", 0.6667, 0.3333, 0.227], ["Ga", 0.8333, 0.6667, 0.227], ["Ga", 0.8333, 0.1667, 0.227], ["N", 0.1667, 0.6667, 0.241], ["N", 0.3333, 1.0, 0.241], ["N", 0.1667, 0.1667, 0.241], ["N", 0.3333, 0.5, 0.241], ["N", 0.5, 0.8333, 0.241], ["N", 0.5, 0.3333, 0.241], ["N", 0.6667, 0.6667, 0.241], ["N", 0.8333, 1.0, 0.241], ["N", 0.6667, 0.1667, 0.241], ["N", 0.8333, 0.5, 0.241], ["N", 0.0, 0.8333, 0.241], ["N", 1.0, 0.3333, 0.241], ["H", 0.3333, 1.0, 0.2633], ["H", 0.1667, 0.1667, 0.2633], ["H", 0.3333, 0.5, 0.2633], ["H", 0.5, 0.8333, 0.2633], ["H", 0.6667, 0.6667, 0.2633], ["H", 0.6667, 0.1667, 0.2633], ["H", 0.8333, 0.5, 0.2633], ["H", 0.0, 0.8333, 0.2633], ["H", 1.0, 0.3333, 0.2633], ["O", 0.4783, 0.9705, 0.6507], ["O", 0.2473, 0.1611, 0.7474], ["O", 0.2817, 0.851, 0.9133], ["O", 0.3769, 0.86, 0.6974], ["O", 0.323, 0.6734, 0.652], ["O", 0.5482, 0.896, 0.9204], ["O", 0.2073, 0.2518, 0.9042], ["O", 0.7822, 0.1327, 0.9611], ["O", 0.6716, 0.7205, 0.9117], ["Zr", 0.0826, 0.792, 0.8864], ["Ti", 0.763, 0.6605, 0.879], ["O", 0.9898, 0.0912, 0.6471], ["O", 0.995, 0.9634, 0.9619], ["O", 0.7519, 0.1179, 0.8873], ["O", 0.388, 0.2501, 0.8617], ["Ti", 0.4433, 0.4219, 0.8358], ["O", 0.2365, 0.6853, 0.8677], ["Ti", 0.1187, 0.0935, 0.7779], ["Ti", 0.5098, 0.8415, 0.6759], ["O", 0.1707, 0.1842, 0.6913], ["O", 0.992, 0.8583, 0.6959], ["O", 0.0276, 0.1709, 0.7962], ["Ti", 0.6453, 0.0846, 0.8452], ["Ti", 0.3436, 0.9824, 0.6784], ["Ti", 0.6516, 0.7757, 0.8181], ["O", 0.1818, 0.8479, 0.962], ["O", 0.6333, 0.7934, 0.6519], ["O", 0.7445, 0.2782, 0.7108], ["O", 0.5613, 0.5736, 0.8078], ["Ti", 0.5339, 0.702, 0.9353], ["O", 0.0022, 0.5332, 0.9629], ["Ti", 0.9325, 0.1298, 0.8308], ["O", 0.4743, 0.1639, 0.699], ["O", 0.4953, 0.6779, 0.6966], ["Ti", 0.8664, 0.3031, 0.8808], ["O", 0.7696, 0.821, 0.7869], ["O", 0.5416, 0.7845, 0.7511], ["O", 0.0594, 0.3969, 0.8825], ["Ti", 0.534, 0.4522, 0.775], ["O", 0.985, 0.9762, 0.7504], ["O", 0.5949, 0.4554, 0.7022], ["O", 0.7552, 0.0401, 0.7523], ["Ti", 0.4064, 0.6225, 0.7334], ["O", 0.1586, 0.3856, 0.6522], ["O", 0.9171, 0.7986, 0.9046], ["Ti", 0.7712, 0.1206, 0.7179], ["O", 0.1764, 0.0117, 0.9096], ["O", 0.5022, 0.9399, 0.864], ["O", 0.204, 0.0337, 0.8013], ["Ti", 0.3369, 0.0356, 0.9356], ["O", 0.4895, 0.1676, 0.9113], ["Ti", 0.1097, 0.1407, 0.9369], ["O", 0.6957, 0.3502, 0.9603], ["O", 0.8269, 0.6476, 0.9587], ["Ti", 0.1023, 0.0329, 0.7156], ["O", 0.9293, 0.0415, 0.9181], ["Ti", 0.7581, 0.8722, 0.7507], ["Zr", 0.6615, 0.6533, 0.6827], ["Ti", 0.8473, 0.3734, 0.6771], ["O", 0.8501, 0.2346, 0.6542], ["O", 0.2174, 0.958, 0.858], ["O", 0.0567, 0.1107, 0.8543], ["O", 0.7438, 0.7671, 0.7187], ["Ti", 0.4063, 0.1328, 0.7381], ["O", 0.3891, 0.6361, 0.9018], ["Ti", 0.2054, 0.1342, 0.8769], ["O", 0.5138, 0.476, 0.6525], ["O", 0.6895, 0.8352, 0.9598], ["O", 0.4804, 0.0391, 0.9594], ["O", 0.2692, 0.8325, 0.8067], ["Ti", 0.3165, 0.9916, 0.824], ["O", 0.7099, 0.4871, 0.9059], ["Ti", 0.095, 0.5485, 0.7303], ["O", 0.4326, 0.0067, 0.7563], ["O", 0.1147, 0.663, 0.7006], ["O", 0.6516, 0.9821, 0.6952], ["O", 0.5171, 0.0832, 0.8194], ["O", 0.2419, 0.5222, 0.7089], ["O", 0.5551, 0.3051, 0.7507], ["O", 0.3114, 0.6732, 0.9579], ["Ti", 0.5169, 0.3209, 0.6722], ["O", 0.4186, 0.3193, 0.8019], ["Ti", 0.9919, 0.7176, 0.6786], ["O", 0.4908, 0.5564, 0.9587], ["Ti", 0.5752, 0.3283, 0.884], ["O", 0.4991, 0.7894, 0.8099], ["O", 0.5953, 0.4863, 0.8611], ["Ti", 0.7419, 0.45, 0.7328], ["O", 0.0052, 0.5335, 0.6521], ["Zr", 0.6643, 0.1248, 0.9304], ["O", 0.2882, 0.1423, 0.9585], ["O", 0.9249, 0.1141, 0.7069], ["Ti", 0.0368, 0.215, 0.6756], ["Ti", 0.4091, 0.8174, 0.8931], ["O", 0.8708, 0.2492, 0.839], ["O", 0.6735, 0.3423, 0.653], ["Ti", 0.2385, 0.5279, 0.8752], ["Ti", 0.159, 0.6877, 0.9455], ["O", 0.4268, 0.4886, 0.7506], ["O", 0.0308, 0.6302, 0.9144], ["O", 0.3131, 0.4671, 0.846], ["O", 0.1686, 0.8505, 0.655], ["O", 0.7158, 0.7564, 0.8531], ["O", 0.2645, 0.6543, 0.7547], ["O", 0.8478, 0.5433, 0.6962], ["O", 0.7205, 0.5529, 0.7594], ["O", 0.3692, 0.1639, 0.6515], ["O", 0.915, 0.6691, 0.8612], ["O", 0.2396, 0.9862, 0.7122], ["Ti", 0.1735, 0.5424, 0.673], ["Ti", 0.8255, 0.4996, 0.9395], ["O", 0.6784, 0.2786, 0.8628], ["O", 0.743, 0.9929, 0.8282], ["O", 0.0047, 0.389, 0.6973], ["O", 0.8358, 0.6903, 0.653], ["Zr", 0.4068, 0.8327, 0.7781], ["Ti", 0.8489, 0.872, 0.9339], ["O", 0.9275, 0.4882, 0.7462], ["O", 0.1182, 0.2686, 0.9611], ["O", 0.8183, 0.3339, 0.9164]]}, "structure_after_r2scan": {"lattice_angstrom": [[9.567, 5.524, 0.0], [-9.567, 5.524, 0.0], [0.0, 0.0, 45.767]], "sites_fractional": [["Ga", 0.0027, 0.5037, 0.6119], ["Ga", 0.1695, 0.8373, 0.614], ["Ga", 0.0001, 0.0071, 0.6127], ["Ga", 0.1694, 0.3389, 0.6125], ["Ga", 0.3359, 0.6697, 0.6119], ["Ga", 0.3373, 0.1669, 0.6126], ["Ga", 0.503, 0.4987, 0.613], ["Ga", 0.6664, 0.8309, 0.6129], ["Ga", 0.5009, 0.9997, 0.6114], ["Ga", 0.6694, 0.3348, 0.612], ["Ga", 0.835, 0.6704, 0.6133], ["Ga", 0.8361, 0.1714, 0.6149], ["N", 0.1688, 0.671, 0.5989], ["N", 0.3337, 0.9995, 0.5984], ["N", 0.172, 0.1723, 0.5995], ["N", 0.3379, 0.5028, 0.5993], ["N", 0.5019, 0.8334, 0.5982], ["N", 0.503, 0.3334, 0.5982], ["N", 0.6683, 0.6658, 0.5987], ["N", 0.8299, 0.0022, 0.5994], ["N", 0.6691, 0.1679, 0.5994], ["N", 0.8356, 0.5035, 0.5991], ["N", 0.0026, 0.8393, 0.6001], ["N", 0.0015, 0.3358, 0.5987], ["Ga", 0.1671, 0.6677, 0.5563], ["Ga", 0.333, 0.9996, 0.5561], ["Ga", 0.1678, 0.1677, 0.5565], ["Ga", 0.3342, 0.5003, 0.5564], ["Ga", 0.5005, 0.8332, 0.556], ["Ga", 0.5003, 0.3333, 0.5561], ["Ga", 0.6669, 0.6665, 0.5563], ["Ga", 0.8322, 0.0005, 0.5567], ["Ga", 0.6675, 0.1668, 0.5565], ["Ga", 0.8335, 0.5007, 0.5563], ["Ga", 0.0006, 0.8343, 0.5569], ["Ga", 0.9998, 0.3332, 0.5563], ["N", 0.0, 0.5, 0.5423], ["N", 0.1667, 0.8333, 0.5423], ["N", 0.0, 0.0, 0.5423], ["N", 0.1667, 0.3333, 0.5423], ["N", 0.3333, 0.6667, 0.5423], ["N", 0.3333, 0.1667, 0.5423], ["N", 0.5, 0.5, 0.5423], ["N", 0.6667, 0.8333, 0.5423], ["N", 0.5, 0.0, 0.5423], ["N", 0.6667, 0.3333, 0.5423], ["N", 0.8333, 0.6667, 0.5423], ["N", 0.8333, 0.1667, 0.5423], ["Ga", 0.0, 0.5, 0.4996], ["Ga", 0.1667, 0.8333, 0.4996], ["Ga", 0.0, 0.0, 0.4996], ["Ga", 0.1667, 0.3333, 0.4996], ["Ga", 0.3333, 0.6667, 0.4996], ["Ga", 0.3333, 0.1667, 0.4996], ["Ga", 0.5, 0.5, 0.4996], ["Ga", 0.6667, 0.8333, 0.4996], ["Ga", 0.5, 0.0, 0.4996], ["Ga", 0.6667, 0.3333, 0.4996], ["Ga", 0.8333, 0.6667, 0.4996], ["Ga", 0.8333, 0.1667, 0.4996], ["N", 0.1667, 0.6667, 0.4856], ["N", 0.3333, 1.0, 0.4856], ["N", 0.1667, 0.1667, 0.4856], ["N", 0.3333, 0.5, 0.4856], ["N", 0.5, 0.8333, 0.4856], ["N", 0.5, 0.3333, 0.4856], ["N", 0.6667, 0.6667, 0.4856], ["N", 0.8333, 1.0, 0.4856], ["N", 0.6667, 0.1667, 0.4856], ["N", 0.8333, 0.5, 0.4856], ["N", 0.0, 0.8333, 0.4856], ["N", 1.0, 0.3333, 0.4856], ["Ga", 0.1667, 0.6667, 0.4428], ["Ga", 0.3333, 1.0, 0.4428], ["Ga", 0.1667, 0.1667, 0.4428], ["Ga", 0.3333, 0.5, 0.4428], ["Ga", 0.5, 0.8333, 0.4428], ["Ga", 0.5, 0.3333, 0.4428], ["Ga", 0.6667, 0.6667, 0.4428], ["Ga", 0.8333, 1.0, 0.4428], ["Ga", 0.6667, 0.1667, 0.4428], ["Ga", 0.8333, 0.5, 0.4428], ["Ga", 0.0, 0.8333, 0.4428], ["Ga", 1.0, 0.3333, 0.4428], ["N", 0.0, 0.5, 0.4288], ["N", 0.1667, 0.8333, 0.4288], ["N", 0.0, 0.0, 0.4288], ["N", 0.1667, 0.3333, 0.4288], ["N", 0.3333, 0.6667, 0.4288], ["N", 0.3333, 0.1667, 0.4288], ["N", 0.5, 0.5, 0.4288], ["N", 0.6667, 0.8333, 0.4288], ["N", 0.5, 0.0, 0.4288], ["N", 0.6667, 0.3333, 0.4288], ["N", 0.8333, 0.6667, 0.4288], ["N", 0.8333, 0.1667, 0.4288], ["Ga", 0.0, 0.5, 0.3861], ["Ga", 0.1667, 0.8333, 0.3861], ["Ga", 0.0, 0.0, 0.3861], ["Ga", 0.1667, 0.3333, 0.3861], ["Ga", 0.3333, 0.6667, 0.3861], ["Ga", 0.3333, 0.1667, 0.3861], ["Ga", 0.5, 0.5, 0.3861], ["Ga", 0.6667, 0.8333, 0.3861], ["Ga", 0.5, 0.0, 0.3861], ["Ga", 0.6667, 0.3333, 0.3861], ["Ga", 0.8333, 0.6667, 0.3861], ["Ga", 0.8333, 0.1667, 0.3861], ["N", 0.1667, 0.6667, 0.3721], ["N", 0.3333, 1.0, 0.3721], ["N", 0.1667, 0.1667, 0.3721], ["N", 0.3333, 0.5, 0.3721], ["N", 0.5, 0.8333, 0.3721], ["N", 0.5, 0.3333, 0.3721], ["N", 0.6667, 0.6667, 0.3721], ["N", 0.8333, 1.0, 0.3721], ["N", 0.6667, 0.1667, 0.3721], ["N", 0.8333, 0.5, 0.3721], ["N", 0.0, 0.8333, 0.3721], ["N", 1.0, 0.3333, 0.3721], ["H", 0.3333, 1.0, 0.3498], ["H", 0.1667, 0.1667, 0.3498], ["H", 0.3333, 0.5, 0.3498], ["H", 0.5, 0.8333, 0.3498], ["H", 0.6667, 0.6667, 0.3498], ["H", 0.6667, 0.1667, 0.3498], ["H", 0.8333, 0.5, 0.3498], ["H", 0.0, 0.8333, 0.3498], ["H", 1.0, 0.3333, 0.3498], ["Ga", 0.9977, 0.499, 0.0028], ["Ga", 0.166, 0.8344, 0.0024], ["Ga", 0.9993, 0.994, 0.0018], ["Ga", 0.1597, 0.3244, 0.9991], ["Ga", 0.3304, 0.663, 0.9992], ["Ga", 0.3286, 0.1637, 0.9995], ["Ga", 0.4982, 0.5036, 0.9979], ["Ga", 0.6716, 0.8335, 0.9998], ["Ga", 0.4978, 0.0009, 0.9996], ["Ga", 0.6671, 0.3337, 0.0009], ["Ga", 0.8322, 0.6626, 0.999], ["Ga", 0.8282, 0.1624, 0.9998], ["N", 0.1679, 0.667, 0.015], ["N", 0.3334, 0.0014, 0.0147], ["N", 0.1649, 0.1625, 0.0148], ["N", 0.3269, 0.4945, 0.0129], ["N", 0.5007, 0.8325, 0.0121], ["N", 0.4966, 0.3339, 0.0119], ["N", 0.6667, 0.6646, 0.0138], ["N", 0.8347, 0.9995, 0.0144], ["N", 0.6631, 0.1653, 0.0145], ["N", 0.8315, 0.4994, 0.0155], ["N", 0.9968, 0.8266, 0.0151], ["N", 0.996, 0.3294, 0.0135], ["Ga", 0.1674, 0.667, 0.0571], ["Ga", 0.3339, 0.0008, 0.0569], ["Ga", 0.1668, 0.1663, 0.0569], ["Ga", 0.3324, 0.499, 0.0559], ["Ga", 0.5002, 0.8334, 0.0558], ["Ga", 0.4993, 0.3338, 0.0557], ["Ga", 0.667, 0.6661, 0.0562], ["Ga", 0.8334, 1.0, 0.0567], ["Ga", 0.6662, 0.1666, 0.0567], ["Ga", 0.833, 0.5007, 0.0573], ["Ga", 0.9989, 0.8317, 0.0572], ["Ga", 0.9996, 0.3323, 0.0564], ["N", 0.0, 0.5, 0.0707], ["N", 0.1667, 0.8333, 0.0707], ["N", 0.0, 0.0, 0.0707], ["N", 0.1667, 0.3333, 0.0707], ["N", 0.3333, 0.6667, 0.0707], ["N", 0.3333, 0.1667, 0.0707], ["N", 0.5, 0.5, 0.0707], ["N", 0.6667, 0.8333, 0.0707], ["N", 0.5, 0.0, 0.0707], ["N", 0.6667, 0.3333, 0.0707], ["N", 0.8333, 0.6667, 0.0707], ["N", 0.8333, 0.1667, 0.0707], ["Ga", 0.0, 0.5, 0.1135], ["Ga", 0.1667, 0.8333, 0.1135], ["Ga", 0.0, 0.0, 0.1135], ["Ga", 0.1667, 0.3333, 0.1135], ["Ga", 0.3333, 0.6667, 0.1135], ["Ga", 0.3333, 0.1667, 0.1135], ["Ga", 0.5, 0.5, 0.1135], ["Ga", 0.6667, 0.8333, 0.1135], ["Ga", 0.5, 0.0, 0.1135], ["Ga", 0.6667, 0.3333, 0.1135], ["Ga", 0.8333, 0.6667, 0.1135], ["Ga", 0.8333, 0.1667, 0.1135], ["N", 0.1667, 0.6667, 0.1275], ["N", 0.3333, 1.0, 0.1275], ["N", 0.1667, 0.1667, 0.1275], ["N", 0.3333, 0.5, 0.1275], ["N", 0.5, 0.8333, 0.1275], ["N", 0.5, 0.3333, 0.1275], ["N", 0.6667, 0.6667, 0.1275], ["N", 0.8333, 1.0, 0.1275], ["N", 0.6667, 0.1667, 0.1275], ["N", 0.8333, 0.5, 0.1275], ["N", 0.0, 0.8333, 0.1275], ["N", 1.0, 0.3333, 0.1275], ["Ga", 0.1667, 0.6667, 0.1702], ["Ga", 0.3333, 1.0, 0.1702], ["Ga", 0.1667, 0.1667, 0.1702], ["Ga", 0.3333, 0.5, 0.1702], ["Ga", 0.5, 0.8333, 0.1702], ["Ga", 0.5, 0.3333, 0.1702], ["Ga", 0.6667, 0.6667, 0.1702], ["Ga", 0.8333, 1.0, 0.1702], ["Ga", 0.6667, 0.1667, 0.1702], ["Ga", 0.8333, 0.5, 0.1702], ["Ga", 0.0, 0.8333, 0.1702], ["Ga", 1.0, 0.3333, 0.1702], ["N", 0.0, 0.5, 0.1842], ["N", 0.1667, 0.8333, 0.1842], ["N", 0.0, 0.0, 0.1842], ["N", 0.1667, 0.3333, 0.1842], ["N", 0.3333, 0.6667, 0.1842], ["N", 0.3333, 0.1667, 0.1842], ["N", 0.5, 0.5, 0.1842], ["N", 0.6667, 0.8333, 0.1842], ["N", 0.5, 0.0, 0.1842], ["N", 0.6667, 0.3333, 0.1842], ["N", 0.8333, 0.6667, 0.1842], ["N", 0.8333, 0.1667, 0.1842], ["Ga", 0.0, 0.5, 0.227], ["Ga", 0.1667, 0.8333, 0.227], ["Ga", 0.0, 0.0, 0.227], ["Ga", 0.1667, 0.3333, 0.227], ["Ga", 0.3333, 0.6667, 0.227], ["Ga", 0.3333, 0.1667, 0.227], ["Ga", 0.5, 0.5, 0.227], ["Ga", 0.6667, 0.8333, 0.227], ["Ga", 0.5, 0.0, 0.227], ["Ga", 0.6667, 0.3333, 0.227], ["Ga", 0.8333, 0.6667, 0.227], ["Ga", 0.8333, 0.1667, 0.227], ["N", 0.1667, 0.6667, 0.241], ["N", 0.3333, 1.0, 0.241], ["N", 0.1667, 0.1667, 0.241], ["N", 0.3333, 0.5, 0.241], ["N", 0.5, 0.8333, 0.241], ["N", 0.5, 0.3333, 0.241], ["N", 0.6667, 0.6667, 0.241], ["N", 0.8333, 1.0, 0.241], ["N", 0.6667, 0.1667, 0.241], ["N", 0.8333, 0.5, 0.241], ["N", 0.0, 0.8333, 0.241], ["N", 1.0, 0.3333, 0.241], ["H", 0.3333, 1.0, 0.2633], ["H", 0.1667, 0.1667, 0.2633], ["H", 0.3333, 0.5, 0.2633], ["H", 0.5, 0.8333, 0.2633], ["H", 0.6667, 0.6667, 0.2633], ["H", 0.6667, 0.1667, 0.2633], ["H", 0.8333, 0.5, 0.2633], ["H", 0.0, 0.8333, 0.2633], ["H", 1.0, 0.3333, 0.2633], ["O", 0.4844, 0.9692, 0.651], ["O", 0.2545, 0.1513, 0.7485], ["O", 0.2857, 0.8371, 0.913], ["O", 0.3769, 0.8554, 0.697], ["O", 0.3253, 0.6651, 0.6527], ["O", 0.547, 0.8755, 0.9214], ["O", 0.2171, 0.2421, 0.9045], ["O", 0.7799, 0.1232, 0.9615], ["O", 0.6786, 0.7076, 0.9119], ["Zr", 0.086, 0.7793, 0.8857], ["Ti", 0.7687, 0.6477, 0.8785], ["O", 0.99, 0.0647, 0.6496], ["O", 0.0031, 0.957, 0.9625], ["O", 0.7649, 0.1013, 0.8891], ["O", 0.3988, 0.2376, 0.8624], ["Ti", 0.4542, 0.4086, 0.8356], ["O", 0.2449, 0.6661, 0.8681], ["Ti", 0.1229, 0.0837, 0.7783], ["Ti", 0.5083, 0.8335, 0.6763], ["O", 0.1699, 0.1756, 0.6935], ["O", 0.9984, 0.8427, 0.6981], ["O", 0.0365, 0.1645, 0.797], ["Ti", 0.6512, 0.0713, 0.8448], ["Ti", 0.3488, 0.9808, 0.6775], ["Ti", 0.6555, 0.7626, 0.8179], ["O", 0.1879, 0.8414, 0.9619], ["O", 0.6372, 0.7924, 0.6523], ["O", 0.7498, 0.2704, 0.7113], ["O", 0.5658, 0.5611, 0.808], ["Ti", 0.5416, 0.6919, 0.9349], ["O", 0.0037, 0.5284, 0.9631], ["Ti", 0.9394, 0.1172, 0.8315], ["O", 0.4818, 0.161, 0.6986], ["O", 0.4983, 0.6728, 0.697], ["Ti", 0.8725, 0.2852, 0.8825], ["O", 0.7754, 0.8108, 0.7868], ["O", 0.5465, 0.7739, 0.7518], ["O", 0.0661, 0.3806, 0.8855], ["Ti", 0.5417, 0.4422, 0.7748], ["O", 0.9894, 0.9686, 0.7507], ["O", 0.6042, 0.4532, 0.702], ["O", 0.7577, 0.0316, 0.754], ["Ti", 0.4109, 0.6128, 0.7338], ["O", 0.1589, 0.3703, 0.6528], ["O", 0.9233, 0.7866, 0.904], ["Ti", 0.7687, 0.1097, 0.7193], ["O", 0.1824, 0.0005, 0.9096], ["O", 0.5121, 0.9329, 0.8659], ["O", 0.2005, 0.0198, 0.8027], ["Ti", 0.3381, 0.0231, 0.936], ["O", 0.4952, 0.1545, 0.9119], ["Ti", 0.113, 0.1309, 0.9371], ["O", 0.7019, 0.3585, 0.9616], ["O", 0.8375, 0.6514, 0.9582], ["Ti", 0.1073, 0.0219, 0.7163], ["O", 0.9356, 0.0282, 0.9189], ["Ti", 0.7628, 0.8643, 0.7508], ["Zr", 0.6655, 0.6513, 0.682], ["Ti", 0.8515, 0.3644, 0.6774], ["O", 0.8562, 0.2239, 0.6546], ["O", 0.2266, 0.9446, 0.8581], ["O", 0.0615, 0.0971, 0.8554], ["O", 0.7469, 0.7598, 0.7187], ["Ti", 0.4122, 0.1253, 0.738], ["O", 0.394, 0.6194, 0.9027], ["Ti", 0.2146, 0.1251, 0.8773], ["O", 0.5186, 0.4742, 0.6527], ["O", 0.6978, 0.8269, 0.9599], ["O", 0.4825, 0.0262, 0.9594], ["O", 0.272, 0.8197, 0.8063], ["Ti", 0.3196, 0.9786, 0.8236], ["O", 0.7149, 0.4788, 0.9059], ["Ti", 0.1007, 0.5411, 0.7306], ["O", 0.4386, 0.0007, 0.7568], ["O", 0.1219, 0.6564, 0.7011], ["O", 0.6459, 0.9678, 0.6978], ["O", 0.5201, 0.0619, 0.819], ["O", 0.2456, 0.5115, 0.7094], ["O", 0.5634, 0.2982, 0.7503], ["O", 0.309, 0.662, 0.9587], ["Ti", 0.523, 0.3187, 0.6726], ["O", 0.4324, 0.3059, 0.8022], ["Ti", 0.999, 0.7079, 0.6787], ["O", 0.4956, 0.5487, 0.9593], ["Ti", 0.5834, 0.3138, 0.8843], ["O", 0.5027, 0.7777, 0.8108], ["O", 0.6074, 0.4709, 0.8602], ["Ti", 0.75, 0.4432, 0.7329], ["O", 0.0099, 0.5252, 0.6527], ["Zr", 0.6635, 0.1032, 0.9296], ["O", 0.2932, 0.133, 0.9588], ["O", 0.9213, 0.1055, 0.7072], ["Ti", 0.033, 0.1971, 0.6755], ["Ti", 0.4099, 0.8, 0.8926], ["O", 0.8785, 0.2361, 0.8404], ["O", 0.679, 0.3376, 0.6533], ["Ti", 0.2448, 0.5077, 0.8765], ["Ti", 0.1623, 0.6793, 0.9451], ["O", 0.4314, 0.4788, 0.7512], ["O", 0.0336, 0.6185, 0.914], ["O", 0.3196, 0.446, 0.8477], ["O", 0.1721, 0.8461, 0.6551], ["O", 0.7151, 0.7412, 0.8532], ["O", 0.2722, 0.6472, 0.7549], ["O", 0.856, 0.5326, 0.6963], ["O", 0.7272, 0.5449, 0.7599], ["O", 0.3715, 0.1614, 0.6519], ["O", 0.9204, 0.6571, 0.8604], ["O", 0.2496, 0.9835, 0.7125], ["Ti", 0.1769, 0.5288, 0.6735], ["Ti", 0.83, 0.4954, 0.9395], ["O", 0.6812, 0.2556, 0.8634], ["O", 0.7498, 0.98, 0.829], ["O", 0.0092, 0.3835, 0.6979], ["O", 0.8394, 0.6835, 0.6538], ["Zr", 0.415, 0.8254, 0.7785], ["Ti", 0.8562, 0.8566, 0.9346], ["O", 0.9335, 0.4804, 0.7469], ["O", 0.1201, 0.2599, 0.9611], ["O", 0.8112, 0.3175, 0.9166]]}, "definitions": "The barrier for holes is the channel's valence edge less the insulator's, and that for electrons is the insulator's conduction edge less the channel's. By our own rule, the glass's valence edge passes over one filled level for every 20 anions, which in oxides usually puts it 0.2 to 0.7 eV under the highest, and with nitrogen can put it further. Its conduction edge passes over up to as many empty levels that are spread over fewer than ten atoms.", "run_times": ["r²SCAN and HSE06 on the channel's crystal (4 atoms): 11 s on 16 vCPUs (Intel Xeon).", "melt, quench and vibrations of the glass with PET-MAD, 6 runs (102 atoms): 1,871 to 3,181 s each on 4 vCPUs (AMD EPYC).", "r²SCAN relaxation of the glass in the DFT code, 6 runs (102 atoms): 281 to 571 s each on 16 vCPUs (AMD EPYC, Intel Xeon).", "levels of the glass in the DFT code, once with HSE06 and twice with dielectric-dependent PBE0, 6 runs (102 atoms): 290 to 470 s each on 16 vCPUs (AMD EPYC, Intel Xeon).", "melt and quench of the insulator on the channel with PET-MAD, 10 runs (288 atoms): 805 to 1,889 s each on 16 vCPUs (AMD EPYC, Intel Xeon).", "r²SCAN relaxation of the stack in the DFT code, 10 runs (378 atoms): 375 to 656 s each on 16 vCPUs (AMD EPYC, Intel Xeon)."]}